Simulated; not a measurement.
{"formula": "Na6ZnSn2", "space_group": "C2/m", "property": "elastic stiffness", "method": {"name": "r²SCAN, from the stresses under strains of about 1% with the atoms relaxed, at 0 K", "program": "dft", "known_error": "In our tests of r²SCAN on semiconductors and insulators without moments, the bulk modulus was typically 6% from the measured one (167 crystals), and the shear modulus 4%, mostly too high (57)."}, "notes": ["The constants are the independent ones, in Voigt's notation, with x along a and y in the plane of a and b.", "The first three moduli are a polycrystal's, as Hill's means of Reuss's and Voigt's bounds, and they give the sound speeds and the Debye temperature. The hydrostatic bulk modulus is a single crystal's, in the limit of zero pressure. The minimum conductivity is Cahill's estimate of what vibrations alone would carry in the same solid fully disordered, at high temperature, and isn't the crystal's.", "An elastically stable crystal can still have unstable vibrations.", "The values leave out spin–orbit coupling."], "caution": "Some of these results are doubtful; see the notes after them.", "structure": {"cell": {"a": 10.017, "b": 5.459, "c": 9.329, "beta": 98.34}, "sites": [["Na", "4i", 0.1743, 0, 0.5916], ["Na", "4i", 0.2929, 0, 0.9305], ["Na", "4i", 0.4701, 0, 0.2729], ["Zn", "2a", 0, 0, 0], ["Sn", "4i", 0.145, 0, 0.2496]], "relaxed_in": "r²SCAN", "starting_structure": "a measured one from the Crystallography Open Database"}, "values": {"bulk_modulus_GPa": 17.8, "shear_modulus_GPa": 10.7, "young_modulus_GPa": 26.8, "poisson_ratio": 0.25, "elastically_stable": true, "elastic_constants_GPa": {"C11": 33.9, "C12": 9.5, "C13": 9.4, "C22": 47.7, "C23": 3.6, "C33": 37.3, "C44": 6.4, "C55": 9.4, "C66": 14.9, "C15": 1.8, "C25": -4.3, "C35": 7.7, "C46": -4.4}, "density_g_per_cm3": 2.9, "hydrostatic_bulk_modulus_GPa": 17.4, "bulk_modulus_bounds_GPa": [17.4, 18.2], "shear_modulus_bounds_GPa": [8.9, 12.6], "universal_anisotropy_index": 2.1, "bulk_over_shear_modulus": 1.66, "young_moduli_along_x_y_z_GPa": [29.9, 41.8, 28.6], "linear_compressibilities_along_x_y_z_per_TPa": [19.9, 13.6, 24.0], "longitudinal_sound_speed_km_per_s": 3.33, "transverse_sound_speed_km_per_s": 1.92, "mean_sound_speed_km_per_s": 2.13, "debye_temperature_K": 209, "minimum_lattice_thermal_conductivity_W_per_m_K": 0.43}, "ground_state": {"method": "r²SCAN", "program": "dft", "energy_above_hull_meV_per_atom": 0, "magnetic_order": "none"}, "notes_on_the_results": {"notes": ["The crystal is so anisotropic that its polycrystal's shear modulus, and what follows from that, is only a rough guide.", "The remaining notes are on the crystal's structure and ground state.", "In r²SCAN, a gap as narrow as this crystal's is often half the real one, or less."]}, "run_times": {"this_property": ["r²SCAN relaxation in a fixed cell for the elastic constants, 9 runs (9 atoms, 1,352 k-points): from 76 s (3 steps) to 3.6 min (4 steps) on 16 vCPUs (AMD EPYC), summing to 23 min.", "r²SCAN single point for the elastic constants (9 atoms, 1,352 k-points): 28 s on 16 vCPUs (AMD EPYC).", "Together these used 6.2 vCPU-hours."]}}